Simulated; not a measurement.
{"property": "energy of a planar fault", "host": "InN", "host_structure": "wurtzite", "fault": "I2 stacking fault on (0 0 0 1)", "condition": "−3% of normal strain", "series": ["The I2 stacking fault on (0 0 0 1) in wurtzite InN, by normal strain"], "definition": "The energy is the excess over the perfect crystal, for each unit of the fault's area. The strain lies along the normal, with the plane's lattice held. Every functional's energy is at r²SCAN's constant normal stress, and counts the work done against that, which is most of the strain's effect, so their agreement on it says little.", "method": "r²SCAN, with plane waves and PAW, in a periodic cell of 36 atoms with no vacuum, and one fault in its 50 Å. The stacking defines the structure, so none was searched for. The atoms and the cell relaxed along the normal, keeping the threefold symmetry. The plane waves faded out smoothly about a cutoff of 510 eV, with Gaussian smearing of 0.01 eV, and energies are taken to zero width. It was relaxed on 8×8×1 (generalised) k-points, and its energy is on 13×13×1 (generalised). The DFT code's search for lower electronic states ran on each final structure, and included magnetic ones. HSE06, PBEsol and LDA repeated it as single points on r²SCAN's structures, at 480, 480 and 480 eV. The structures were scaled by 0.998 for PBEsol and 0.988 for LDA, which brings the pure host to that functional's own volume. HSE06 took the coarser mesh, and its energies add r²SCAN's change from that to the finer one. TASK gave band edges alone. There is no spin–orbit coupling, and no vibration or temperature. Neighbours are listed out to 2.64 Å, or to 1.22 times the nearest one's distance if that is more.", "known_errors": "Against measured intrinsic, I2 and single Shockley faults in 20 semiconductors, the median error was 10% (6 mJ/m²) in r²SCAN, 11% in HSE06, 18% in PBEsol and 29% in LDA. r²SCAN missed by a factor of 1.7 to 4.6 in ZnO, where it was low, and in GaN, InN, BeO, ZnS and ZnSe, where it was high. Other stackings' energies weren't checked. Cells half as long again moved 14 faults' energies by 1.2 mJ/m² (0.5%) on average, and at most by 9 (2.5%). The effect of strain or of carriers hasn't been checked against measurements.", "fault_energy_mJ_per_m2": {"r2SCAN": 118, "HSE06": 140, "PBEsol": 99.3, "LDA": 96.7}, "agreement": "The methods agree on the sign. They span 43.3, or 38% of their mean size.", "band_edges": {"about": "These are one-electron levels of the repeated cell, with no exciton. Each shift is from the perfect crystal's edge, aligned by the atoms' potentials midway between faults, and a narrowing over the gap means that the bands overlap. r²SCAN looked for the edges at the crystal's valleys and along lines of the plane's zone, and the other functionals took its best k-points, which are in the cell's first two reciprocal vectors. A share is a level's within 7 Å of a fault's middle, where 28% of the atoms lie. A level that the fault binds weakly or repels depends on the faults' spacing, and on the field that their steps of potential leave between them. A shift away from the gap comes from the repetition, and a lone fault has none. Against 12 measured falls of an exciton's energy at stacking faults, HSE06's narrowing had a median error of 23% (0.03 eV). It was within 15% for six of seven faults in 4H-SiC and 78% too large for the (4,1) fault, and 31 to 52% too small in GaN, ZnO and GaAs. Other boundaries' levels weren't checked. Cells half as long again moved five narrowings by 0.02 eV (14%) on average, and more than doubled 3C-SiC's, which is polar.", "HSE06": {"perfect_gap_eV": 0.82, "narrowing_eV": 0.077, "last_filled_level": {"shift_eV": 0.03, "share_near_a_fault": 0.43, "k_in_the_plane": [0.0, 0.0]}, "first_empty_level": {"shift_eV": -0.047, "share_near_a_fault": 0.34, "k_in_the_plane": [0.0, 0.0]}}, "r2SCAN": {"perfect_gap_eV": 0.21, "narrowing_eV": 0.066, "last_filled_level": {"shift_eV": 0.035, "share_near_a_fault": 0.32, "k_in_the_plane": [0.025, 0.0]}, "first_empty_level": {"shift_eV": -0.031, "share_near_a_fault": 0.3, "k_in_the_plane": [0.0, 0.0]}}, "TASK": {"perfect_gap_eV": 0.719, "narrowing_eV": 0.079, "last_filled_level": {"shift_eV": 0.026, "share_near_a_fault": 0.33, "k_in_the_plane": [0.025, 0.0]}, "first_empty_level": {"shift_eV": -0.052, "share_near_a_fault": 0.35, "k_in_the_plane": [0.0, 0.0]}}, "agreement_on_the_narrowing": "The methods agree on the sign. They span 0.013, or 18% of their mean size."}, "rise_in_an_electron's_potential_energy_across_the_fault_towards_the_cation_face_eV": {"r2SCAN": -0.273, "HSE06": -0.332, "PBEsol": -0.232, "LDA": -0.238}, "at_the_fault_r2SCAN": {"energy_for_each_cell_of_the_plane_meV": 80.0, "area_of_that_cell_ang2": 10.9, "on_the_coarser_mesh_mJ_per_m2": 118, "expansion_along_the_normal_ang": 0.058, "layers_by_cubic_or_hexagonal_stacking": "hhhhhhhhcchhhhhhhh", "nearest_inequivalent_atoms": [{"element": "In", "height_ang": -5.26, "stacking": "hexagonal", "neighbours_ang": "4 N at 2.143", "bader_charge_e": 1.57}, {"element": "N", "height_ang": -3.11, "stacking": "hexagonal", "neighbours_ang": "4 In at 2.144", "bader_charge_e": -1.56}, {"element": "In", "height_ang": -2.48, "stacking": "cubic", "neighbours_ang": "3 N at 2.144, 1 N at 2.153", "bader_charge_e": 1.56}, {"element": "N", "height_ang": -0.32, "stacking": "cubic", "neighbours_ang": "3 In at 2.147, 1 In at 2.153", "bader_charge_e": -1.54}, {"element": "In", "height_ang": 0.32, "stacking": "cubic", "neighbours_ang": "3 N at 2.147, 1 N at 2.153", "bader_charge_e": 1.54}, {"element": "N", "height_ang": 2.47, "stacking": "cubic", "neighbours_ang": "3 In at 2.145, 1 In at 2.153", "bader_charge_e": -1.55}, {"element": "In", "height_ang": 3.11, "stacking": "hexagonal", "neighbours_ang": "4 N at 2.145", "bader_charge_e": 1.55}, {"element": "N", "height_ang": 5.26, "stacking": "hexagonal", "neighbours_ang": "4 In at 2.143", "bader_charge_e": -1.57}]}, "perfect_crystal_r2SCAN": {"space_group": "P6_3mc (186)", "unstrained_cell_to_which_the_indices_refer": {"a_ang": 3.548, "b_ang": 3.548, "c_ang": 5.722, "alpha": 90.0, "beta": 90.0, "gamma": 120.0}, "bulk_modulus_at_fixed_shape_and_sites_GPa": 140, "unstrained_gap_eV": 0.08, "stress_xx_yy_zz_GPa_tension_positive": [-3.1, -3.1, -6.8], "atoms": [{"element": "N", "neighbours_ang": "3 In at 2.142, 1 In at 2.148", "bader_charge_e": -1.57}, {"element": "In", "neighbours_ang": "3 N at 2.142, 1 N at 2.148", "bader_charge_e": 1.57}]}, "structure_r2SCAN": {"space_group": "R3m (160)", "cell_ang": [[3.548, 0.0, 0.0], [1.774, 3.072, 0.0], [-1.774, -1.024, 50.011]], "atoms_ang": ["In 0.000 0.000 -0.028", "N 0.000 0.000 2.119", "In 3.548 2.048 2.749", "N 3.548 2.048 4.895", "In 0.000 0.000 5.525", "N 0.000 0.000 7.671", "In 3.548 2.048 8.301", "N 3.548 2.048 10.447", "In 0.000 0.000 11.077", "N 0.000 0.000 13.223", "In 3.548 2.048 13.854", "N 3.548 2.048 16.000", "In 0.000 0.000 16.630", "N 0.000 0.000 18.776", "In 3.548 2.048 19.407", "N 3.548 2.048 21.552", "In 0.000 0.000 22.187", "N 0.000 0.000 24.340", "In 1.774 1.024 24.983", "N 1.774 1.024 27.136", "In 3.548 2.048 27.774", "N 3.548 2.048 29.919", "In 1.774 1.024 30.550", "N 1.774 1.024 32.696", "In 3.548 2.048 33.326", "N 3.548 2.048 35.472", "In 1.774 1.024 36.103", "N 1.774 1.024 38.249", "In 3.548 2.048 38.879", "N 3.548 2.048 41.025", "In 1.774 1.024 41.655", "N 1.774 1.024 43.801", "In 3.548 2.048 44.431", "N 3.548 2.048 46.578", "In 1.774 1.024 47.207", "N 1.774 1.024 49.354"]}, "run_times": ["r²SCAN relaxation of the perfect crystal, in the DFT code (4 atoms): 14 s on 8 vCPUs (AMD EPYC).", "r²SCAN relaxation of a fault, with single points of it and of the perfect crystal, in the DFT code (36 atoms): 831 s on 16 vCPUs (Intel Xeon).", "HSE06 single points on r²SCAN's structures, in the DFT code (36 atoms): 1,215 s on 16 vCPUs (Intel Xeon 6975P-C).", "PBEsol search for the perfect crystal's volume, in the DFT code (4 atoms): 5 s on 8 vCPUs (AMD EPYC).", "PBEsol single points on r²SCAN's structures, in the DFT code (36 atoms): 294 s on 16 vCPUs (AMD EPYC 9755).", "LDA search for the perfect crystal's volume, in the DFT code (4 atoms): 6 s on 8 vCPUs (AMD EPYC).", "LDA single points on r²SCAN's structures, in the DFT code (36 atoms): 257 s on 16 vCPUs (Intel Xeon 6975P-C).", "TASK single points on r²SCAN's structures, in the DFT code (36 atoms): 443 s on 16 vCPUs (AMD EPYC 9755)."]}